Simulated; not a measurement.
{"material": "amorphous SiO₂/largely crystalline HfO₂ with an oxide layer of 50% Al and 50% W", "family": "dipole layers between amorphous silica and largely crystalline hafnia", "design": {"dopant": "Al", "codopant": "W", "share": 50}, "added_cations_1e14_per_cm2": {"Al": 3.63, "W": 3.63}, "method": "Learned potentials made this structure. NEP89 quenched the two films, and PET-MAD relaxed them, and then, with every mass set to 25 u, melted the middle of the stack at 5000 K, held it at 3200 K for 4.5 ps, cooled it to 1400 K in 9 ps and then to 100 K, and relaxed it. r²SCAN at 500 eV (PAW, Γ point, dipole correction) then relaxed it for up to 12 steps, towards 0.12 eV/Å. Atoms tagged 0 stayed where the potentials put them, and those tagged 2 moved as one body. The undoped stacks' and crystalline oxides' values were calculated beforehand in the DFT code, with the same PAW files. A threshold shift is the vacuum step of a blank, which is the same stack with a layer of HfO₂, less this stack's.", "check_against_measurements": "This method missed its check: for six elements, differences between mean shifts were 0.32 V off, where 0.25 was allowed and predicting no change gives 0.44. That supports a large change's direction, and not its size. The other quantities are unchecked. Measured with Al alone, in other stacks: +40 mV for each 10¹⁴/cm² (Suarez-Segovia et al., IEEE Electron Device Letters), and +0.12 V for 0.56 nm of its oxide (Zheng et al., IEEE Transactions on Electron Devices, 2022). No measured shift was compared for W.", "limits": "There is no silicon channel, gate metal or fixed charge, and the layer was put at the interface by hand. The potentials have no explicit long-range electrostatics. PET-MAD's energies favour large dipoles more than r²SCAN's do, so it probably exaggerates differences between layers. The slab's free faces can set its gap. The melt's height is fixed by an assumed volume for each oxide, which the added thickness mostly repeats.", "note": "This is one small glass. Its step scatters from glass to glass by 0.6 to 1.2 V, depending on the layer, so only the mean of many is a prediction. A state's shares are as the DFT code divides it among the atoms, and another division would give other shares.", "zero_of_the_shifts": "The blank only adds HfO₂ to HfO₂, which should shift nothing, yet its vacuum step lies 0.26 ± 0.05 V from that of the stack with no layer, for an unknown cause. So the zero of these shifts is unsure by about that much, and those from the blank were mostly more negative than the measured ones.", "threshold_shift_of_all_cells_V": {"mean": 0.095, "standard_error": 0.073, "cells": 124, "mean_from_the_stack_with_no_layer": 0.362}, "r2SCAN": {"vacuum_step_hafnia_less_silica_eV": -1.303, "slab_gap_eV": 2.842, "highest_filled_state_shares": {"O": 0.96, "Si": 0.0, "Hf": 0.04, "W": 0.0, "Al": 0.0}, "lowest_empty_state_shares": {"O": 0.39, "Si": 0.0, "Hf": 0.02, "W": 0.58, "Al": 0.01}, "threshold_shift_V": 0.569, "largest_force_left_eV_per_angstrom": 0.117, "dopants": {"Al": {"effective_coordination_number": 3.97, "oxygen_bond_angstrom": 1.788, "share_of_its_oxygens_on_Si": 0.47, "share_of_its_oxygens_on_Hf": 0.41}, "W": {"effective_coordination_number": 4.26, "oxygen_bond_angstrom": 1.81, "share_of_its_oxygens_on_Si": 0.18, "share_of_its_oxygens_on_Hf": 0.47}}, "Si_O_Si_bridges": 40, "oxygens_on_one_Si": 16, "O_O_bonds": 0}, "structure_from_the_learned_potentials": {"cell_angstrom": [10.5, 10.5, 30.0], "elements": "O O Si O O O O O O O Si O O O Si Si O O Si Si O O Si Si O O Si O Si Si O Si Si Si Si Si O Si Si O Si O Si O O O O O Si O O O O O O Si O O O O O O O Si O O Si O O O O O O Hf Hf Hf O O O Hf O O O O O Hf O O O Hf Hf Hf O O O Hf O O O O O Hf O O O O O O O Hf O O O O Hf O Hf O O Hf Hf O O O Hf O O O O O Hf O Hf Hf Hf Hf O Hf O O O Hf O Hf W O O Al O W O O O O O O O Al O O O W W O O Al O O O Al", "tags": "10100010110100101111011010000011100011111111101011110000100000100001011122112221211122111112122221211212212122121111121221112222222111121112222111111111111111111111111111", "positions_angstrom": [[8.35, 8.542, 10.271], [10.096, 2.97, 6.298], [10.436, 0.342, 11.252], [10.276, 7.886, 8.421], [8.275, 9.634, 7.777], [0.673, 5.413, 7.539], [7.855, 3.405, 10.504], [6.567, 9.819, 5.632], [1.166, 6.325, 9.979], [9.727, 1.633, 10.606], [7.968, 6.648, 6.646], [2.729, 1.293, 16.127], [10.433, 0.871, 7.842], [6.603, 4.826, 8.639], [7.55, 7.532, 11.294], [10.237, 1.318, 6.287], [1.58, 4.116, 14.403], [5.747, 2.345, 13.099], [4.836, 3.319, 12.252], [2.353, 5.62, 10.778], [8.426, 7.992, 5.791], [4.073, 4.304, 13.322], [4.022, 3.843, 18.046], [3.906, 7.888, 8.197], [3.661, 6.508, 11.079], [9.047, 0.356, 5.663], [1.273, 0.52, 8.673], [5.052, 3.951, 6.817], [8.095, 9.594, 6.165], [8.754, 8.41, 8.729], [5.578, 4.297, 11.166], [4.401, 7.952, 11.073], [3.166, 2.728, 9.932], [2.573, 0.771, 6.133], [4.541, 2.48, 7.268], [5.128, 10.182, 6.298], [3.897, 8.949, 12.23], [3.721, 0.197, 15.428], [8.339, 9.444, 13.354], [8.19, 7.928, 12.73], [6.884, 4.662, 10.261], [5.974, 7.82, 11.249], [2.784, 5.133, 13.754], [2.718, 4.287, 9.953], [1.848, 5.293, 12.339], [2.347, 10.496, 7.569], [5.338, 0.754, 15.674], [4.578, 6.407, 8.048], [9.44, 3.193, 10.28], [10.32, 3.995, 11.361], [7.673, 5.967, 10.878], [3.724, 2.44, 11.421], [7.896, 7.128, 8.216], [5.435, 1.147, 6.98], [3.135, 2.264, 6.472], [9.962, 4.317, 7.26], [6.792, 7.071, 19.79], [4.354, 2.448, 8.874], [2.32, 7.533, 7.958], [6.473, 6.124, 6.289], [8.878, 5.3, 6.536], [1.109, 0.936, 5.452], [4.074, 8.597, 9.63], [0.96, 6.769, 8.433], [9.624, 3.639, 8.707], [4.681, 8.892, 7.183], [5.628, 5.337, 7.44], [1.927, 1.806, 9.45], [3.78, 10.468, 5.374], [9.402, 10.176, 12.318], [3.559, 0.312, 13.833], [0.633, 10.134, 9.91], [5.778, 5.659, 22.616], [7.033, 2.157, 24.197], [5.896, 1.012, 17.742], [2.622, 2.144, 20.597], [8.502, 5.661, 22.802], [5.779, 2.157, 22.615], [5.741, 0.408, 24.572], [3.746, 9.223, 19.981], [5.74, 7.414, 24.571], [9.317, 3.878, 14.046], [1.597, 8.963, 14.382], [1.423, 8.446, 11.818], [0.486, 3.909, 24.564], [9.618, 7.409, 23.09], [10.349, 2.0, 15.864], [4.399, 3.484, 20.962], [3.83, 0.5, 20.988], [8.841, 1.008, 19.239], [7.484, 3.962, 18.117], [7.035, 9.156, 24.197], [5.473, 3.075, 18.042], [3.254, 2.16, 22.811], [5.782, 9.154, 22.614], [9.616, 3.909, 23.089], [0.487, 0.408, 24.564], [9.451, 0.05, 20.853], [8.503, 9.158, 22.803], [9.136, 2.854, 18.656], [2.983, 2.74, 18.658], [4.366, 7.412, 23.102], [9.284, 6.97, 16.111], [8.183, 7.407, 24.62], [2.928, 3.909, 24.624], [3.885, 7.395, 20.963], [5.74, 3.911, 24.572], [10.03, 10.251, 18.244], [8.181, 3.909, 24.616], [1.778, 9.158, 24.197], [0.726, 4.238, 17.474], [0.486, 7.409, 24.564], [6.812, 1.568, 19.706], [9.506, 4.182, 21.018], [8.26, 5.754, 20.633], [7.509, 2.352, 16.757], [10.436, 8.961, 20.05], [0.529, 5.653, 22.608], [8.549, 4.455, 16.233], [1.78, 5.657, 24.196], [7.035, 5.659, 24.197], [6.943, 4.2, 20.136], [7.627, 10.487, 17.823], [4.618, 10.391, 18.56], [9.616, 0.41, 23.091], [3.251, 9.162, 22.811], [2.927, 0.41, 24.626], [3.252, 5.661, 22.81], [0.526, 2.157, 22.609], [8.182, 0.408, 24.619], [4.367, 0.41, 23.102], [9.738, 7.905, 18.419], [2.905, 5.674, 20.474], [8.866, 9.08, 16.917], [0.245, 6.313, 17.674], [4.368, 3.911, 23.1], [10.038, 6.106, 13.533], [1.838, 3.05, 16.215], [9.47, 7.376, 20.971], [0.528, 9.154, 22.609], [8.499, 2.158, 22.803], [1.78, 2.158, 24.196], [2.926, 7.409, 24.624], [0.28, 3.82, 19.532], [2.216, 9.595, 12.818], [3.483, 4.087, 16.539], [0.784, 1.909, 19.804], [0.223, 4.563, 12.928], [6.252, 5.519, 17.403], [8.792, 5.778, 14.809], [4.437, 7.837, 18.391], [8.942, 5.379, 18.763], [7.2, 6.014, 14.288], [1.571, 7.243, 16.717], [1.204, 5.987, 19.462], [7.004, 8.165, 17.137], [7.91, 1.549, 14.367], [2.562, 7.898, 15.47], [3.651, 9.18, 15.961], [1.874, 3.987, 20.917], [3.037, 6.503, 14.488], [6.03, 7.117, 18.187], [8.78, 2.648, 15.41], [1.854, 9.139, 19.76], [1.268, 0.608, 12.222], [6.162, 0.949, 13.992], [8.858, 9.422, 14.935], [4.023, 5.208, 18.92], [6.839, 10.033, 13.301], [6.039, 2.78, 20.79]]}, "structure_after_r2SCAN": {"cell_angstrom": [10.5, 10.5, 30.0], "elements": "O O Si O O O O O O O Si O O O Si Si O O Si Si O O Si Si O O Si O Si Si O Si Si Si Si Si O Si Si O Si O Si O O O O O Si O O O O O O Si O O O O O O O Si O O Si O O O O O O Hf Hf Hf O O O Hf O O O O O Hf O O O Hf Hf Hf O O O Hf O O O O O Hf O O O O O O O Hf O O O O Hf O Hf O O Hf Hf O O O Hf O O O O O Hf O Hf Hf Hf Hf O Hf O O O Hf O Hf W O O Al O W O O O O O O O Al O O O W W O O Al O O O Al", "tags": "10100010110100101111011010000011100011111111101011110000100000100001011122112221211122111112122221211212212122121111121221112222222111121112222111111111111111111111111111", "positions_angstrom": [[8.347, 8.552, 10.263], [10.096, 2.97, 6.298], [10.478, 0.334, 11.215], [10.276, 7.886, 8.421], [8.275, 9.634, 7.777], [0.673, 5.413, 7.539], [7.88, 3.392, 10.514], [6.567, 9.819, 5.632], [1.172, 6.335, 9.982], [9.72, 1.591, 10.566], [7.968, 6.648, 6.646], [2.826, 1.178, 16.05], [10.433, 0.871, 7.842], [6.603, 4.826, 8.639], [7.589, 7.501, 11.27], [10.237, 1.318, 6.287], [1.646, 4.058, 14.317], [5.821, 2.298, 12.938], [4.872, 3.305, 12.184], [2.387, 5.616, 10.723], [8.426, 7.992, 5.791], [4.169, 4.263, 13.306], [4.108, 3.773, 17.801], [3.906, 7.888, 8.197], [3.696, 6.494, 11.028], [9.047, 0.356, 5.663], [1.273, 0.52, 8.673], [5.052, 3.951, 6.817], [8.095, 9.594, 6.165], [8.754, 8.41, 8.729], [5.591, 4.304, 11.112], [4.443, 7.93, 11.052], [3.151, 2.745, 9.9], [2.573, 0.771, 6.133], [4.541, 2.48, 7.268], [5.128, 10.182, 6.298], [3.946, 8.922, 12.215], [3.85, 0.157, 15.302], [8.4, 9.412, 13.275], [8.265, 7.883, 12.693], [6.918, 4.653, 10.242], [6.009, 7.76, 11.244], [2.86, 5.074, 13.702], [2.729, 4.307, 9.856], [1.94, 5.228, 12.277], [2.347, 10.496, 7.569], [5.451, 0.738, 15.526], [4.578, 6.407, 8.048], [9.457, 3.159, 10.257], [10.411, 3.928, 11.288], [7.733, 5.945, 10.845], [3.692, 2.48, 11.398], [7.896, 7.128, 8.216], [5.435, 1.147, 6.98], [3.135, 2.264, 6.472], [9.962, 4.317, 7.26], [6.874, 7.058, 19.562], [4.354, 2.448, 8.874], [2.32, 7.533, 7.958], [6.473, 6.124, 6.289], [8.878, 5.3, 6.536], [1.109, 0.936, 5.452], [4.11, 8.6, 9.623], [0.96, 6.769, 8.433], [9.624, 3.639, 8.707], [4.681, 8.892, 7.183], [5.628, 5.337, 7.44], [1.911, 1.816, 9.442], [3.78, 10.468, 5.374], [9.464, 10.139, 12.261], [3.657, 0.342, 13.714], [0.664, 10.107, 9.89], [5.862, 5.604, 22.374], [7.116, 2.102, 23.955], [6.056, 0.942, 17.578], [2.656, 2.082, 20.372], [8.585, 5.606, 22.56], [5.862, 2.102, 22.373], [5.824, 0.353, 24.33], [3.859, 9.149, 19.779], [5.823, 7.358, 24.329], [9.399, 3.833, 13.896], [1.685, 8.98, 14.325], [1.491, 8.469, 11.753], [0.57, 3.854, 24.321], [9.701, 7.354, 22.848], [10.453, 1.924, 15.666], [4.474, 3.445, 20.72], [3.893, 0.456, 20.75], [9.042, 0.997, 19.04], [7.564, 3.91, 17.928], [7.119, 9.1, 23.955], [5.549, 3.002, 17.85], [3.337, 2.105, 22.569], [5.865, 9.099, 22.372], [9.699, 3.854, 22.847], [0.57, 0.353, 24.322], [9.564, 0.009, 20.66], [8.586, 9.103, 22.561], [9.243, 2.849, 18.42], [3.011, 2.715, 18.417], [4.449, 7.357, 22.859], [9.382, 6.909, 15.941], [8.266, 7.352, 24.378], [3.011, 3.854, 24.381], [3.984, 7.312, 20.729], [5.823, 3.856, 24.33], [10.195, 10.202, 18.07], [8.264, 3.854, 24.374], [1.862, 9.103, 23.955], [0.806, 4.216, 17.263], [0.569, 7.354, 24.322], [6.968, 1.586, 19.486], [9.562, 4.134, 20.791], [8.327, 5.732, 20.409], [7.616, 2.283, 16.582], [10.553, 8.92, 19.868], [0.613, 5.598, 22.365], [8.606, 4.387, 16.04], [1.863, 5.602, 23.954], [7.118, 5.604, 23.955], [7.004, 4.188, 19.929], [7.786, 10.434, 17.69], [4.791, 10.309, 18.39], [9.7, 0.355, 22.849], [3.334, 9.106, 22.569], [3.01, 0.355, 24.384], [3.335, 5.606, 22.568], [0.609, 2.102, 22.367], [8.266, 0.353, 24.376], [4.451, 0.355, 22.86], [9.862, 7.854, 18.248], [3.035, 5.58, 20.25], [8.993, 9.036, 16.779], [0.372, 6.28, 17.484], [4.451, 3.856, 22.858], [10.104, 6.046, 13.374], [1.919, 2.937, 16.11], [9.556, 7.331, 20.749], [0.612, 9.099, 22.367], [8.583, 2.103, 22.561], [1.864, 2.104, 23.953], [3.009, 7.354, 24.382], [0.351, 3.824, 19.324], [2.274, 9.619, 12.756], [3.581, 3.991, 16.288], [0.812, 1.869, 19.566], [0.325, 4.502, 12.841], [6.354, 5.478, 17.203], [8.847, 5.731, 14.642], [4.504, 7.77, 18.16], [9.04, 5.347, 18.563], [7.25, 5.962, 14.126], [1.709, 7.268, 16.615], [1.318, 5.919, 19.269], [7.106, 8.146, 16.931], [7.993, 1.512, 14.177], [2.693, 7.884, 15.352], [3.852, 9.118, 15.768], [1.954, 3.919, 20.706], [3.097, 6.468, 14.392], [6.117, 7.087, 17.955], [8.874, 2.583, 15.234], [1.972, 9.086, 19.562], [1.307, 0.634, 12.177], [6.223, 0.913, 13.838], [8.953, 9.418, 14.827], [4.097, 5.146, 18.656], [6.893, 9.974, 13.204], [6.122, 2.75, 20.555]]}, "run_times": ["melt and quench of 2 cells with the learned potential PET-MAD, 64 runs (170 atoms): 2,884 to 5,459 s each on 4 vCPUs (AMD EPYC).", "r²SCAN relaxation, 127 runs (170 atoms): 126 to 1,342 s each on 16 vCPUs (AMD EPYC, Intel Xeon).", "HSE06 single point, 4 runs (170 atoms): 478 to 1,537 s each on 16 vCPUs (AMD EPYC, Intel Xeon)."]}